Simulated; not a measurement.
{"material": "amorphous Dy₀.₈Si₀.₂O₁.₆ on InP", "family": "amorphous insulators on silicon, germanium and other cubic channels", "design": {"channel": "InP", "host": "Dy", "guest": "Si", "share": 0.2, "nitrogen": 0}, "what": "one periodic stack of amorphous Dy₀.₈Si₀.₂O₁.₆ and InP(001), with two interfaces", "formula": "Dy44In48O100P40Si11", "method": "A stack is periodic, with two abrupt interfaces on InP(001), and has no native oxide, interlayer, hydrogen or fixed charge. Both of the channel's faces end in In. The insulator has just enough extra anions to take the electrons of the faces' cut bonds. The insulator was melted and quenched between the faces by the learned potential PET-MAD, with every mass set to 25 u, under restraints that keep the channel whole, its back bonds free of anions, the anions apart and the film unpolarised. Then r²SCAN relaxed it for up to about eight steps at one k-point, with the channel's inner planes held, and lined up the two sides by the potentials at their atoms. The insulator's edges are medians over 6 cells of the glass alone, which PET-MAD quenched and r²SCAN relaxed. They are from PBE0 with 1/ε∞ of exact exchange, in one snapshot of PET-MAD's zero-point and 300 K vibrations. The channel's edges are HSE06's at r²SCAN's lattice, with the valence edge raised as spin–orbit coupling raises r²SCAN's. The code is our DFT code, but for the channel's lattice and spin–orbit shift and the glass's ε∞, which are VASP's.", "check_against_measurements": {"summary": "This method failed its check, against internal photoemission from one group on 12 channels and photoemission from seven groups on silicon. Between channels, a change in the insulator's conduction edge over the channel's valence edge was 0.68 eV off (root mean square), where 0.5 was allowed and predicting no change gives 0.70. A change of insulator was 0.69 eV off for electrons, against 0.64, and 0.87 for holes, against 0.92. Without silica, both were about twice as far off as predicting no change. Against internal photoemission, the conduction edges of insulators other than silica lay 0.5 eV too low on silicon, on average, and 0.5 eV too high on germanium. Barriers for holes were 0.7 eV too high on average, and Al₂O₃'s and HfO₂'s on silicon 0.9 to 2.3 eV too high. Nine of the alloy channels weren't compared, SiGe among them. The channel's gap, which the barrier for electrons subtracts, is unchecked, as are the density, the permittivity and the bonds.", "properties": {}}, "known_limit": "Where our DFT code holds a lanthanide's 4f shell in the core, it uses pslibrary's PAW files with an added f projector. That projector was set by agreement with VASP, so a repeat in VASP isn't wholly independent.", "caveats": ["The potential feels no long-range field, and it sets where the ions near the interface end up, and so the interface's dipole. Melting eight pairs again in r²SCAN moved their mean barriers by up to 0.7 eV, and the standard errors leave that out.", "A stack has a gap if r²SCAN gives it over 0.3 eV at its one k-point. The others are averaged in, and the mean is unsound if they are the majority.", "The learned potential treated Dy as Y. DFT has Dy with its 4f shell in the core, so the edges leave out any 4f levels.", "By our own rule, a cell is partly crystallised if its cations' strongest Bragg peak is over half a perfect crystal's. Glassy ones have 0.15 to 0.4 of it, and some lie between.", "The hybrid's gaps of these glasses can miss those of real films by about 2 eV either way. Silica's is 9.9 eV against a measured 8.9 (Afanas'ev and Stesmans, 2000)."], "this_stack": {"electron_barrier_ev": 2.297, "hole_barrier_ev": 2.495, "r2scan_gap_at_one_k_point_ev": 1.646}, "mean_of_all_stacks": {"electron_barrier_ev": 2.626, "hole_barrier_ev": 2.166, "percent_with_a_gap": 100.0}, "partly_crystallised": false, "strongest_bragg_peak_of_the_cations": 0.234, "mean_atom_of_the_channel_faces": {"bonds_to_insulator_anions": 2.438, "bonds_to_insulator_cations": 0.062, "bonds_along_the_face": 0.0, "share_with_under_four_bonds": 0.0}, "largest_force_left_ev_angstrom": 0.099, "quench_ps": 13.8, "structure_from_learned_potential": {"lattice_angstrom": [[11.81, 0.0, 0.0], [0.0, 11.81, 0.0], [0.0, 0.0, 33.397]], "sites_fractional": [["In", 0.0229, 0.0045, 0.4439], ["In", 0.2558, 0.2315, 0.4225], ["In", 0.0388, 0.5141, 0.4394], ["In", 0.2502, 0.7435, 0.4357], ["In", 0.4832, 0.0126, 0.4648], ["In", 0.7011, 0.238, 0.4394], ["In", 0.5174, 0.5142, 0.4505], ["In", 0.7432, 0.737, 0.4435], ["P", 0.1261, 0.374, 0.3913], ["P", 0.3959, 0.0967, 0.3953], ["P", 0.1235, 0.8735, 0.3945], ["P", 0.385, 0.6179, 0.3992], ["P", 0.6097, 0.3835, 0.3958], ["P", 0.8691, 0.1244, 0.4062], ["P", 0.6207, 0.8811, 0.4065], ["P", 0.8781, 0.6176, 0.399], ["In", 0.9903, 0.2441, 0.354], ["In", 0.2508, 0.9966, 0.352], ["In", 0.9945, 0.746, 0.3531], ["In", 0.2564, 0.5039, 0.352], ["In", 0.4958, 0.2456, 0.3525], ["In", 0.746, 0.9946, 0.3573], ["In", 0.5064, 0.7563, 0.3563], ["In", 0.7507, 0.4999, 0.3535], ["P", 0.125, 0.125, 0.3094], ["P", 0.375, 0.375, 0.3094], ["P", 0.125, 0.625, 0.3094], ["P", 0.375, 0.875, 0.3094], ["P", 0.625, 0.125, 0.3094], ["P", 0.875, 0.375, 0.3094], ["P", 0.625, 0.625, 0.3094], ["P", 0.875, 0.875, 0.3094], ["In", 0.0, 0.0, 0.2652], ["In", 0.25, 0.25, 0.2652], ["In", 0.0, 0.5, 0.2652], ["In", 0.25, 0.75, 0.2652], ["In", 0.5, 0.0, 0.2652], ["In", 0.75, 0.25, 0.2652], ["In", 0.5, 0.5, 0.2652], ["In", 0.75, 0.75, 0.2652], ["P", 0.125, 0.375, 0.221], ["P", 0.375, 0.125, 0.221], ["P", 0.125, 0.875, 0.221], ["P", 0.375, 0.625, 0.221], ["P", 0.625, 0.375, 0.221], ["P", 0.875, 0.125, 0.221], ["P", 0.625, 0.875, 0.221], ["P", 0.875, 0.625, 0.221], ["In", 0.0, 0.25, 0.1768], ["In", 0.25, 0.0, 0.1768], ["In", 0.0, 0.75, 0.1768], ["In", 0.25, 0.5, 0.1768], ["In", 0.5, 0.25, 0.1768], ["In", 0.75, 0.0, 0.1768], ["In", 0.5, 0.75, 0.1768], ["In", 0.75, 0.5, 0.1768], ["P", 0.125, 0.125, 0.1326], ["P", 0.375, 0.375, 0.1326], ["P", 0.125, 0.625, 0.1326], ["P", 0.375, 0.875, 0.1326], ["P", 0.625, 0.125, 0.1326], ["P", 0.875, 0.375, 0.1326], ["P", 0.625, 0.625, 0.1326], ["P", 0.875, 0.875, 0.1326], ["In", 0.0001, 0.0029, 0.0872], ["In", 0.2429, 0.2584, 0.0869], ["In", 0.9952, 0.5043, 0.0863], ["In", 0.2482, 0.7524, 0.0877], ["In", 0.5048, 0.9957, 0.0888], ["In", 0.7454, 0.2549, 0.0851], ["In", 0.5072, 0.492, 0.0866], ["In", 0.7525, 0.7476, 0.0881], ["P", 0.1275, 0.3927, 0.0414], ["P", 0.377, 0.1228, 0.0459], ["P", 0.1275, 0.88, 0.0417], ["P", 0.3746, 0.6214, 0.0459], ["P", 0.6376, 0.387, 0.0363], ["P", 0.8847, 0.1379, 0.0401], ["P", 0.6379, 0.8801, 0.0428], ["P", 0.8679, 0.6278, 0.0391], ["In", 0.9975, 0.2843, 0.992], ["In", 0.2424, 0.0252, 0.999], ["In", 0.0035, 0.7485, 0.9958], ["In", 0.2593, 0.5205, 0.9901], ["In", 0.4962, 0.256, 0.0045], ["In", 0.7961, 0.9824, 0.9988], ["In", 0.507, 0.7432, 0.0059], ["In", 0.7785, 0.5437, 0.9712], ["Dy", 0.0503, 0.9838, 0.6752], ["O", 0.7053, 0.9298, 0.9476], ["O", 0.6116, 0.3346, 0.8571], ["O", 0.8353, 0.4368, 0.65], ["O", 0.6192, 0.9659, 0.7098], ["O", 0.7686, 0.4546, 0.7378], ["Dy", 0.8359, 0.8334, 0.9162], ["O", 0.0782, 0.3488, 0.6385], ["O", 0.6386, 0.7419, 0.8174], ["Dy", 0.0146, 0.7129, 0.5151], ["O", 0.3472, 0.3095, 0.5556], ["O", 0.1654, 0.1909, 0.9751], ["O", 0.4352, 0.1149, 0.6109], ["O", 0.0833, 0.6429, 0.8701], ["O", 0.5341, 0.4907, 0.7982], ["O", 0.105, 0.1258, 0.6277], ["Dy", 0.6145, 0.3663, 0.7138], ["Dy", 0.4292, 0.3049, 0.6163], ["O", 0.0904, 0.8506, 0.8068], ["O", 0.9122, 0.6351, 0.5693], ["Dy", 0.4928, 0.7544, 0.516], ["Dy", 0.8862, 0.0675, 0.8306], ["O", 0.8347, 0.7346, 0.7806], ["Si", 0.2442, 0.2873, 0.9518], ["O", 0.9479, 0.2001, 0.9387], ["O", 0.8268, 0.7567, 0.8566], ["O", 0.5197, 0.674, 0.8887], ["O", 0.3148, 0.3092, 0.6722], ["Si", 0.1317, 0.9782, 0.8193], ["Dy", 0.1987, 0.4804, 0.6617], ["Dy", 0.9145, 0.5151, 0.6986], ["O", 0.338, 0.6833, 0.5482], ["O", 0.2224, 0.5005, 0.7869], ["Dy", 0.2289, 0.9563, 0.5061], ["Dy", 0.4667, 0.8074, 0.8395], ["O", 0.1338, 0.3718, 0.4861], ["Dy", 0.2006, 0.7002, 0.8254], ["Dy", 0.3894, 0.549, 0.759], ["O", 0.5822, 0.629, 0.9642], ["O", 0.5832, 0.7304, 0.6458], ["O", 0.5982, 0.1463, 0.48], ["O", 0.4258, 0.3338, 0.7409], ["O", 0.4228, 0.8711, 0.71], ["O", 0.0538, 0.0681, 0.7942], ["O", 0.3613, 0.6209, 0.9462], ["O", 0.3475, 0.4822, 0.6145], ["Dy", 0.6258, 0.5196, 0.8629], ["O", 0.726, 0.4756, 0.9174], ["O", 0.8717, 0.6903, 0.7013], ["O", 0.2986, 0.7277, 0.624], ["Si", 0.0235, 0.2266, 0.6456], ["O", 0.5647, 0.4007, 0.647], ["O", 0.1133, 0.4758, 0.5545], ["O", 0.6084, 0.2462, 0.5682], ["Si", 0.4881, 0.5985, 0.9287], ["Si", 0.539, 0.8772, 0.7382], ["O", 0.0096, 0.3916, 0.7828], ["O", 0.1442, 0.086, 0.5476], ["Si", 0.649, 0.7893, 0.608], ["O", 0.5448, 0.5433, 0.7166], ["Dy", 0.2282, 0.2238, 0.5121], ["Si", 0.0424, 0.4125, 0.5185], ["O", 0.6167, 0.7653, 0.7355], ["O", 0.9212, 0.4259, 0.9625], ["O", 0.7693, 0.9378, 0.8073], ["Dy", 0.782, 0.2801, 0.5329], ["Dy", 0.259, 0.7914, 0.6838], ["O", 0.1735, 0.4062, 0.944], ["O", 0.7941, 0.095, 0.5497], ["Dy", 0.9554, 0.46, 0.5993], ["O", 0.415, 0.2031, 0.8468], ["Dy", 0.9692, 0.0738, 0.5755], ["Dy", 0.3052, 0.4967, 0.5503], ["O", 0.2148, 0.9701, 0.9405], ["O", 0.8997, 0.6718, 0.9446], ["O", 0.2883, 0.959, 0.653], ["Si", 0.2613, 0.762, 0.5793], ["Dy", 0.3191, 0.0092, 0.7489], ["Dy", 0.4757, 0.9976, 0.6595], ["O", 0.0726, 0.7936, 0.6781], ["O", 0.7685, 0.5162, 0.8187], ["O", 0.1294, 0.6469, 0.4667], ["O", 0.9048, 0.98, 0.8871], ["O", 0.7809, 0.7941, 0.6232], ["Dy", 0.4755, 0.5802, 0.6574], ["Dy", 0.7483, 0.8163, 0.6893], ["Dy", 0.9896, 0.7965, 0.7436], ["Dy", 0.9278, 0.604, 0.8353], ["O", 0.9876, 0.9329, 0.6149], ["O", 0.1624, 0.1087, 0.4605], ["Dy", 0.7591, 0.5971, 0.536], ["Si", 0.7636, 0.8028, 0.8156], ["O", 0.9558, 0.5033, 0.4968], ["Dy", 0.747, 0.1075, 0.7297], ["Dy", 0.0412, 0.5409, 0.9242], ["O", 0.877, 0.1813, 0.7671], ["Dy", 0.8081, 0.3392, 0.797], ["O", 0.1229, 0.0236, 0.8656], ["O", 0.4659, 0.9624, 0.8829], ["O", 0.6129, 0.6485, 0.4773], ["O", 0.2922, 0.8925, 0.5657], ["O", 0.9457, 0.4601, 0.876], ["Dy", 0.0544, 0.2186, 0.7545], ["Si", 0.3488, 0.2454, 0.714], ["Dy", 0.9773, 0.744, 0.6216], ["O", 0.3181, 0.6022, 0.6959], ["Dy", 0.8468, 0.3343, 0.9049], ["O", 0.8383, 0.7211, 0.4948], ["Dy", 0.6742, 0.603, 0.7666], ["O", 0.3688, 0.0863, 0.5099], ["Si", 0.098, 0.4918, 0.7675], ["O", 0.2423, 0.1945, 0.7401], ["O", 0.0413, 0.6187, 0.7758], ["Dy", 0.5117, 0.2973, 0.8046], ["O", 0.9435, 0.9085, 0.9673], ["O", 0.8852, 0.9384, 0.7105], ["O", 0.5598, 0.9216, 0.5127], ["O", 0.6541, 0.2464, 0.7663], ["O", 0.2941, 0.2239, 0.9126], ["O", 0.3687, 0.7014, 0.7945], ["O", 0.9724, 0.3077, 0.5383], ["O", 0.1696, 0.9261, 0.7273], ["O", 0.4552, 0.4858, 0.5081], ["Dy", 0.2722, 0.7861, 0.9335], ["Dy", 0.6129, 0.0505, 0.5564], ["Dy", 0.4962, 0.2945, 0.5099], ["O", 0.4898, 0.47, 0.9112], ["O", 0.2953, 0.7924, 0.87], ["O", 0.005, 0.1828, 0.6917], ["O", 0.2671, 0.9974, 0.8111], ["O", 0.1257, 0.7446, 0.5706], ["O", 0.3561, 0.2931, 0.468], ["Dy", 0.5333, 0.9824, 0.9413], ["O", 0.0513, 0.8951, 0.4932], ["O", 0.6816, 0.3584, 0.4873], ["O", 0.49, 0.9283, 0.7792], ["Dy", 0.3142, 0.0665, 0.8732], ["O", 0.7801, 0.4292, 0.5696], ["O", 0.8428, 0.2332, 0.8489], ["Dy", 0.2632, 0.0526, 0.5994], ["O", 0.4229, 0.1293, 0.7053], ["O", 0.9081, 0.2178, 0.6175], ["Dy", 0.7255, 0.3121, 0.6261], ["O", 0.6984, 0.2171, 0.6818], ["O", 0.3555, 0.3404, 0.9757], ["O", 0.4194, 0.8578, 0.9684], ["O", 0.3543, 0.8407, 0.4746], ["Dy", 0.4788, 0.2889, 0.9031], ["O", 0.0384, 0.5717, 0.6434], ["O", 0.5347, 0.1685, 0.9502], ["O", 0.6307, 0.7181, 0.566], ["O", 0.5992, 0.9212, 0.6061], ["O", 0.1432, 0.6644, 0.9658], ["Dy", 0.0355, 0.0437, 0.9262], ["O", 0.0982, 0.4654, 0.7192]]}, "structure_after_r2scan": {"lattice_angstrom": [[11.81, 0.0, 0.0], [0.0, 11.81, 0.0], [0.0, 0.0, 33.397]], "sites_fractional": [["In", 0.0206, 0.0129, 0.4436], ["In", 0.2571, 0.2307, 0.4266], ["In", 0.0288, 0.5235, 0.4382], ["In", 0.2467, 0.7496, 0.4352], ["In", 0.4698, 0.0149, 0.4681], ["In", 0.6951, 0.2329, 0.4423], ["In", 0.5104, 0.5199, 0.4517], ["In", 0.7296, 0.7398, 0.4452], ["P", 0.1252, 0.3741, 0.3961], ["P", 0.3929, 0.0969, 0.3967], ["P", 0.1209, 0.8794, 0.3942], ["P", 0.3813, 0.6207, 0.3995], ["P", 0.6057, 0.3826, 0.3986], ["P", 0.8647, 0.1273, 0.4064], ["P", 0.6148, 0.8846, 0.4068], ["P", 0.8689, 0.6226, 0.3995], ["In", 0.9913, 0.2461, 0.355], ["In", 0.251, 0.9975, 0.3517], ["In", 0.9938, 0.7467, 0.3535], ["In", 0.2536, 0.5014, 0.353], ["In", 0.4951, 0.2458, 0.3534], ["In", 0.7449, 0.994, 0.3574], ["In", 0.5059, 0.7562, 0.3562], ["In", 0.7472, 0.4962, 0.3542], ["P", 0.125, 0.125, 0.3094], ["P", 0.375, 0.375, 0.3094], ["P", 0.125, 0.625, 0.3094], ["P", 0.375, 0.875, 0.3094], ["P", 0.625, 0.125, 0.3094], ["P", 0.875, 0.375, 0.3094], ["P", 0.625, 0.625, 0.3094], ["P", 0.875, 0.875, 0.3094], ["In", 0.0, 0.0, 0.2652], ["In", 0.25, 0.25, 0.2652], ["In", 0.0, 0.5, 0.2652], ["In", 0.25, 0.75, 0.2652], ["In", 0.5, 0.0, 0.2652], ["In", 0.75, 0.25, 0.2652], ["In", 0.5, 0.5, 0.2652], ["In", 0.75, 0.75, 0.2652], ["P", 0.125, 0.375, 0.221], ["P", 0.375, 0.125, 0.221], ["P", 0.125, 0.875, 0.221], ["P", 0.375, 0.625, 0.221], ["P", 0.625, 0.375, 0.221], ["P", 0.875, 0.125, 0.221], ["P", 0.625, 0.875, 0.221], ["P", 0.875, 0.625, 0.221], ["In", 0.0, 0.25, 0.1768], ["In", 0.25, 0.0, 0.1768], ["In", 0.0, 0.75, 0.1768], ["In", 0.25, 0.5, 0.1768], ["In", 0.5, 0.25, 0.1768], ["In", 0.75, 0.0, 0.1768], ["In", 0.5, 0.75, 0.1768], ["In", 0.75, 0.5, 0.1768], ["P", 0.125, 0.125, 0.1326], ["P", 0.375, 0.375, 0.1326], ["P", 0.125, 0.625, 0.1326], ["P", 0.375, 0.875, 0.1326], ["P", 0.625, 0.125, 0.1326], ["P", 0.875, 0.375, 0.1326], ["P", 0.625, 0.625, 0.1326], ["P", 0.875, 0.875, 0.1326], ["In", 0.9996, 0.0039, 0.0873], ["In", 0.241, 0.2589, 0.0863], ["In", 0.9941, 0.5045, 0.0865], ["In", 0.2482, 0.7504, 0.0891], ["In", 0.5041, 0.9977, 0.0889], ["In", 0.7443, 0.2559, 0.0853], ["In", 0.5079, 0.4917, 0.0868], ["In", 0.7519, 0.7478, 0.0883], ["P", 0.1271, 0.3954, 0.0419], ["P", 0.3746, 0.1216, 0.0455], ["P", 0.1269, 0.8747, 0.044], ["P", 0.3738, 0.6214, 0.0474], ["P", 0.6369, 0.3882, 0.0363], ["P", 0.8852, 0.1406, 0.0417], ["P", 0.6365, 0.8811, 0.0434], ["P", 0.865, 0.6257, 0.0401], ["In", 0.998, 0.2856, 0.9928], ["In", 0.2655, 0.9896, 0.0011], ["In", 0.0012, 0.7493, 0.998], ["In", 0.2588, 0.5249, 0.9915], ["In", 0.4912, 0.26, 0.005], ["In", 0.7922, 0.9882, 0.0007], ["In", 0.5018, 0.7463, 0.0073], ["In", 0.7771, 0.5489, 0.9714], ["Dy", 0.0295, 0.9895, 0.6817], ["O", 0.6999, 0.9375, 0.949], ["O", 0.6168, 0.3474, 0.8523], ["O", 0.8203, 0.4428, 0.6523], ["O", 0.6147, 0.9745, 0.7137], ["O", 0.7641, 0.4473, 0.7405], ["Dy", 0.8331, 0.8394, 0.9196], ["O", 0.0629, 0.3617, 0.6448], ["O", 0.6297, 0.7275, 0.8209], ["Dy", 0.0029, 0.7174, 0.5109], ["O", 0.354, 0.3113, 0.5592], ["O", 0.1576, 0.2017, 0.9717], ["O", 0.4192, 0.1286, 0.6181], ["O", 0.0834, 0.6479, 0.873], ["O", 0.5325, 0.5015, 0.7974], ["O", 0.1018, 0.1354, 0.6341], ["Dy", 0.6099, 0.3724, 0.7147], ["Dy", 0.4106, 0.3144, 0.6226], ["O", 0.0892, 0.8563, 0.809], ["O", 0.9083, 0.6478, 0.5708], ["Dy", 0.481, 0.7583, 0.519], ["Dy", 0.8732, 0.0659, 0.835], ["O", 0.8338, 0.746, 0.7909], ["Si", 0.2432, 0.2956, 0.9522], ["O", 0.934, 0.1993, 0.942], ["O", 0.8063, 0.7343, 0.8662], ["O", 0.5177, 0.6869, 0.8911], ["O", 0.2967, 0.3272, 0.6763], ["Si", 0.1272, 0.9847, 0.8228], ["Dy", 0.1891, 0.5028, 0.6607], ["Dy", 0.9066, 0.5166, 0.7008], ["O", 0.3322, 0.681, 0.5565], ["O", 0.2256, 0.5195, 0.7871], ["Dy", 0.2117, 0.9443, 0.5125], ["Dy", 0.4622, 0.8159, 0.8404], ["O", 0.1724, 0.3928, 0.5031], ["Dy", 0.1972, 0.7029, 0.8255], ["Dy", 0.3928, 0.567, 0.7585], ["O", 0.5818, 0.635, 0.9657], ["O", 0.5643, 0.7538, 0.648], ["O", 0.5937, 0.1422, 0.4849], ["O", 0.4183, 0.3497, 0.7415], ["O", 0.4158, 0.8849, 0.7147], ["O", 0.0419, 0.0713, 0.7994], ["O", 0.364, 0.6306, 0.949], ["O", 0.34, 0.4921, 0.6165], ["Dy", 0.6255, 0.5391, 0.8611], ["O", 0.7227, 0.4808, 0.9175], ["O", 0.837, 0.6819, 0.7162], ["O", 0.2105, 0.7297, 0.625], ["Si", 0.0152, 0.2354, 0.6502], ["O", 0.5566, 0.4046, 0.6479], ["O", 0.1071, 0.5034, 0.5636], ["O", 0.6247, 0.2405, 0.5678], ["Si", 0.4885, 0.6064, 0.9297], ["Si", 0.5329, 0.8872, 0.742], ["O", 0.0225, 0.3964, 0.7834], ["O", 0.1405, 0.0829, 0.5522], ["Si", 0.6419, 0.8043, 0.611], ["O", 0.5498, 0.5529, 0.7159], ["Dy", 0.2343, 0.2168, 0.5164], ["Si", 0.0576, 0.429, 0.5257], ["O", 0.6095, 0.7744, 0.7396], ["O", 0.9203, 0.43, 0.9641], ["O", 0.7466, 0.9304, 0.8263], ["Dy", 0.7949, 0.2894, 0.5342], ["Dy", 0.2474, 0.8032, 0.6869], ["O", 0.1773, 0.4171, 0.9435], ["O", 0.811, 0.1004, 0.5462], ["Dy", 0.943, 0.4705, 0.6022], ["O", 0.4173, 0.212, 0.8483], ["Dy", 0.9711, 0.081, 0.5798], ["Dy", 0.2994, 0.4931, 0.5499], ["O", 0.21, 0.9665, 0.9429], ["O", 0.9007, 0.6771, 0.9473], ["O", 0.3022, 0.9466, 0.6524], ["Si", 0.2441, 0.7662, 0.5794], ["Dy", 0.3164, 0.0238, 0.7509], ["Dy", 0.4766, 0.0049, 0.6614], ["O", 0.0524, 0.7984, 0.6865], ["O", 0.7693, 0.5198, 0.8188], ["O", 0.1229, 0.6541, 0.4645], ["O", 0.9125, 0.9777, 0.8902], ["O", 0.7717, 0.7969, 0.6279], ["Dy", 0.4777, 0.5866, 0.6582], ["Dy", 0.7404, 0.8214, 0.6928], ["Dy", 0.975, 0.7948, 0.75], ["Dy", 0.9263, 0.6027, 0.8388], ["O", 0.9893, 0.9398, 0.6196], ["O", 0.1531, 0.1191, 0.4644], ["Dy", 0.7491, 0.6127, 0.5415], ["Si", 0.7506, 0.7945, 0.8261], ["O", 0.9711, 0.5057, 0.4982], ["Dy", 0.7406, 0.1175, 0.7305], ["Dy", 0.0405, 0.5437, 0.9264], ["O", 0.8628, 0.1843, 0.7729], ["Dy", 0.7778, 0.3357, 0.8034], ["O", 0.1254, 0.0279, 0.8694], ["O", 0.4561, 0.9676, 0.8866], ["O", 0.6002, 0.6553, 0.4802], ["O", 0.2964, 0.8923, 0.5711], ["O", 0.9468, 0.4587, 0.8782], ["Dy", 0.0424, 0.2226, 0.7596], ["Si", 0.3363, 0.2602, 0.7167], ["Dy", 0.0014, 0.752, 0.6192], ["O", 0.322, 0.6198, 0.6943], ["Dy", 0.8435, 0.3375, 0.9077], ["O", 0.8239, 0.7233, 0.4965], ["Dy", 0.6861, 0.6105, 0.7649], ["O", 0.3537, 0.0707, 0.5129], ["Si", 0.1003, 0.5029, 0.7683], ["O", 0.2345, 0.209, 0.745], ["O", 0.0367, 0.6253, 0.7807], ["Dy", 0.4979, 0.3119, 0.8037], ["O", 0.9393, 0.9131, 0.9713], ["O", 0.8713, 0.9431, 0.7168], ["O", 0.5576, 0.9194, 0.5126], ["O", 0.6382, 0.2488, 0.7671], ["O", 0.3035, 0.2352, 0.914], ["O", 0.3656, 0.7158, 0.7945], ["O", 0.9837, 0.3241, 0.5441], ["O", 0.1692, 0.9483, 0.7254], ["O", 0.454, 0.487, 0.5099], ["Dy", 0.2645, 0.7855, 0.9324], ["Dy", 0.634, 0.0525, 0.5509], ["Dy", 0.5043, 0.3015, 0.5141], ["O", 0.4888, 0.4796, 0.9102], ["O", 0.2939, 0.7922, 0.8699], ["O", 0.9886, 0.1909, 0.6962], ["O", 0.2612, 0.0087, 0.8128], ["O", 0.1192, 0.777, 0.558], ["O", 0.3646, 0.2792, 0.4725], ["Dy", 0.528, 0.9897, 0.9437], ["O", 0.0371, 0.8987, 0.4906], ["O", 0.6863, 0.3538, 0.4893], ["O", 0.4888, 0.9389, 0.7836], ["Dy", 0.3129, 0.0783, 0.8745], ["O", 0.7744, 0.439, 0.5708], ["O", 0.831, 0.2301, 0.8541], ["Dy", 0.259, 0.0532, 0.6045], ["O", 0.4105, 0.1442, 0.7066], ["O", 0.9023, 0.2224, 0.6206], ["Dy", 0.7151, 0.3153, 0.6264], ["O", 0.6896, 0.2229, 0.6824], ["O", 0.3496, 0.3476, 0.9797], ["O", 0.4042, 0.8715, 0.9745], ["O", 0.3408, 0.8349, 0.4796], ["Dy", 0.4867, 0.2974, 0.9022], ["O", 0.0172, 0.5832, 0.6475], ["O", 0.5335, 0.1754, 0.9501], ["O", 0.621, 0.7282, 0.5701], ["O", 0.6038, 0.9389, 0.6063], ["O", 0.1433, 0.667, 0.9679], ["Dy", 0.0363, 0.0485, 0.9308], ["O", 0.0972, 0.4941, 0.7197]]}, "definitions": "The barrier for holes is the channel's valence edge less the insulator's, and that for electrons is the insulator's conduction edge less the channel's. By our own rule, the glass's valence edge passes over one filled level for every 20 anions, which in oxides usually puts it 0.2 to 0.7 eV under the highest, and with nitrogen can put it further. Its conduction edge passes over up to as many empty levels that are spread over fewer than ten atoms.", "run_times": ["r²SCAN and HSE06 on the channel's crystal in our DFT code (8 atoms): 28 s on 16 vCPUs (AMD EPYC).", "melt, quench and vibrations of the glass with PET-MAD, 6 runs (104 atoms): 2,718 to 3,386 s each on 4 vCPUs (AMD EPYC).", "r²SCAN relaxation of the glass in our DFT code, 6 runs (104 atoms): 102 to 587 s each on 16 vCPUs (AMD EPYC, Intel Xeon).", "levels of the glass in our DFT code, once with HSE06 and twice with dielectric-dependent PBE0, 6 runs (104 atoms): 257 to 673 s each on 16 vCPUs (AMD EPYC, Intel Xeon).", "melt and quench of the insulator on the channel with PET-MAD, 10 runs (243 atoms): 909 to 1,371 s each on 16 vCPUs (AMD EPYC, Intel Xeon).", "r²SCAN relaxation of the stack in our DFT code, 10 runs (243 atoms): 251 to 944 s each on 16 vCPUs (AMD EPYC, Intel Xeon)."]}